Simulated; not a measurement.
{"formula": "CaAl2SiO6", "space_group": "Cc", "property": "Seebeck coefficient against doping and temperature", "of": {"carriers": "electrons"}, "method": {"name": "Boltzmann equation at a constant relaxation time, on HSE06's bands with spin–orbit coupling, as our own script fitted them to its levels and r²SCAN's", "program": "The DFT code and BoltzTraP2 26.3.1", "known_error": "In our only tests with gaps over 1 eV in r²SCAN, on three oxides and TiCoSb, whose gaps reach 2.2 eV, it fell short of all 14 measured coefficients, typically by a third."}, "notes": ["BoltzTraP2 interpolated the bands from 148 k-points that symmetry leaves distinct, and misses further points near the edges by about 1 meV.", "Each mass is that of one parabolic band with as many electrons and the same conductivity or Seebeck coefficient.", "The values without an axis are for grains of all orientations side by side. In so low a symmetry the axes are the conductivity's principal ones, which are found anew at each doping and temperature.", "While one sign of carrier conducts, the coefficient depends on how the relaxation time changes with energy, and not on its length. The second set of values has scattering in proportion to the density of states, which in doped crystals missed measurements by more, nearly always falling short, and sometimes had the wrong sign.", "The highest power factor is sought among the dopings of 10¹⁷ to 10²¹ per cm³ that give the coefficient the carriers' own sign, and leave the Fermi level within 0.5 eV of the gap.", "Doping only moves the Fermi level in the static crystal's bands, which is crude at 10²¹ per cm³. Phonon drag and polarons are left out, and whether the crystal can be so doped or so heated isn't calculated.", "The remaining notes are on the crystal's structure and ground state.", "The gap in r²SCAN is typically 20 to 30% too narrow, by our tests."], "caution": "Some of these results are doubtful; see the notes after them.", "structure": {"cell": {"a": 9.631, "b": 8.631, "c": 5.268, "beta": 105.91}, "sites": [["Ca", "4a", 0, 0.1866, 0], ["Al", "4a", 0.0081, 0.4107, 0.5208], ["Al", "4a", 0.2972, 0.402, 0.9695], ["Si", "4a", 0.2223, 0.0963, 0.5418], ["O", "4a", 0.1065, 0.4266, 0.8833], ["O", "4a", 0.1402, 0.2576, 0.4626], ["O", "4a", 0.1626, 0.0111, 0.7714], ["O", "4a", 0.3737, 0.4742, 0.7329], ["O", "4a", 0.3719, 0.2226, 0.0802], ["O", "4a", 0.3973, 0.0898, 0.634]], "relaxed_in": "r²SCAN", "starting_structure": "a calculated one from the Materials Project"}, "values": {"net_doping_per_cm3": [1e+18, 1e+19, 1e+20, 1e+21], "seebeck_coefficient_microvolt_per_K": {"300 K": [-385, -196, -60, null], "600 K": [-476, -281, -112, null], "900 K": [-529, -333, -152, null]}, "seebeck_coefficient_with_scattering_by_density_of_states_microvolt_per_K": {"300 K": [-336, -154, -38, null], "600 K": [-427, -234, -77, null], "900 K": [-479, -284, -110, null]}, "seebeck_coefficient_by_axis_microvolt_per_K": {"best conducting": {"300 K": [-386, -197, -61, null], "600 K": [-476, -282, -112, null], "900 K": [-530, -334, -153, null]}, "second": {"300 K": [-386, -196, -60, null], "600 K": [-476, -281, -111, null], "900 K": [-529, -332, -151, null]}, "third": {"300 K": [-385, -196, -60, null], "600 K": [-475, -280, -111, null], "900 K": [-528, -332, -151, null]}}, "conductivity_over_relaxation_time_1e18_per_ohm_m_s": {"300 K": [0.064, 0.64, 6.1, null], "600 K": [0.062, 0.62, 6.0, null], "900 K": [0.061, 0.61, 5.9, null]}, "conductivity_over_relaxation_time_by_axis_1e18_per_ohm_m_s": {"best conducting": {"300 K": [0.068, 0.67, 6.5, null], "600 K": [0.066, 0.66, 6.4, null], "900 K": [0.065, 0.64, 6.3, null]}, "second": {"300 K": [0.063, 0.63, 6.0, null], "600 K": [0.061, 0.61, 5.9, null], "900 K": [0.06, 0.59, 5.8, null]}, "third": {"300 K": [0.062, 0.61, 5.8, null], "600 K": [0.06, 0.6, 5.7, null], "900 K": [0.058, 0.58, 5.6, null]}}, "fermi_level_above_the_conduction_band_bottom_eV": {"300 K": [-0.05, 0.02, 0.17, null], "600 K": [-0.16, -0.03, 0.16, null], "900 K": [-0.28, -0.1, 0.14, null]}, "conductivity_mass_in_electron_masses": {"300 K": [0.44, 0.44, 0.46, null], "600 K": [0.45, 0.45, 0.47, null], "900 K": [0.46, 0.47, 0.48, null]}, "seebeck_mass_in_electron_masses": {"300 K": [0.43, 0.43, 0.44, null], "600 K": [0.44, 0.44, 0.44, null], "900 K": [0.44, 0.44, 0.45, null]}, "highest_power_factor_over_relaxation_time_1e10_W_per_m_K2_s": {"300 K": 2.7, "600 K": 7.6, "900 K": 14}, "doping_at_that_power_factor_per_cm3": {"300 K": 3e+19, "600 K": 7e+19, "900 K": 1e+20}, "seebeck_coefficient_at_that_power_factor_microvolt_per_K": {"300 K": -129, "600 K": -133, "900 K": -136}, "gap_of_these_bands_eV": 6.64}, "ground_state": {"method": "r²SCAN", "program": "dft", "energy_above_hull_meV_per_atom": 56, "magnetic_order": "none"}, "notes_on_the_results": {"notes": ["The bands are r²SCAN's, corrected by a fit to HSE06's own levels at 40 k-points. Near the edges the fit misses a point that is left out of it by about 1 meV, on average.", "The bands have a gap of 6.64 eV, against a gap of 5.61 eV in r²SCAN with spin–orbit coupling.", "Within 0.3 eV of their bottom, the conduction bands have minima at Γ (one valley).", "A null Seebeck coefficient at one doping is where the Fermi level would lie over 0.5 eV beyond the gap, which wasn't calculated.", "The remaining notes are on the crystal's structure and ground state.", "Another structure of this formula, one from the Materials Project in space group C2, lies 36 meV per atom below the crystal."]}, "run_times": {"this_property": ["r²SCAN+SOC single point with band energies, 4 runs (20 atoms, 45 k-points): from 14 s (bands at 8 k-points) to 44 s (bands at 86 k-points) on 16 vCPUs (AMD EPYC), summing to 2.0 min.", "Gaussian-process model of a hybrid's correction to the bands, 3 runs: 1 to 2 s each on 4 vCPUs (Intel Xeon), summing to 5 s.", "HSE06+SOC single point with band energies, 2 runs (20 atoms, 18 k-points, light settings): 2.1 min (bands at 14 k-points) and 2.3 min (bands at 18 k-points) on 16 vCPUs (AMD EPYC).", "BoltzTraP2, band interpolation and Boltzmann transport (20 atoms, 20 bands, 148 irreducible k-points): 8 s on 4 vCPUs (Intel Xeon).", "BoltzTraP2, band interpolation and search for valleys (20 atoms, 20 bands, 148 irreducible k-points): 3 s on 4 vCPUs (Intel Xeon).", "Together these used 1.7 vCPU-hours."]}}